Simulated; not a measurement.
{"formula": "Ba2VF8", "space_group": "C2/m", "property": "band gap and magnetic moments under pressure", "method": {"name": "r²SCAN+U (U = 1 eV on V), from cells of slightly less and more volume with the shape and atoms relaxed, at 0 K", "program": "dft", "known_error": "In our tests of r²SCAN on nine mostly stiff crystals without moments, the gap's dE/d ln V was on average 1.0 eV from the measured one and its dE/dP 7 meV per GPa, though a soft crystal's error per GPa can be many times that, and those tests say nothing of a magnet's slopes."}, "notes": ["The remaining notes are on the crystal's structure and ground state.", "In our tests on five chlorides and bromides, the gap in r²SCAN with a U was up to 1.5 eV too narrow. We have tested no fluoride, whose gap may be several eV too narrow.", "r²SCAN+U can choose the wrong magnetic order, or give one to a crystal that really has none.", "A U can give moments to a compound with one d electron that really has none, as it does the metal SrVO₃, and VO₂, whose ions really pair."], "caution": "Some of these results are doubtful; see the notes after them.", "structure": {"cell": {"a": 6.351, "b": 14.874, "c": 4.702, "beta": 130.08}, "sites": [["Ba", "4g", 0, 0.3384, 0], ["V", "2a", 0, 0, 0], ["F", "4h", 0, 0.2401, 0.5], ["F", "4i", 0.2278, 0, 0.8776], ["F", "8j", 0.2219, 0.0884, 0.3362]], "relaxed_in": "r²SCAN+U (U = 1 eV on V)", "starting_structure": "a calculated one from the Alexandria database"}, "values": {"gap_slope_with_pressure_meV_per_GPa": -7.8, "gap_slope_with_log_volume_eV": 0.33, "least_direct_gap_slope_with_log_volume_eV": 0.33, "log_moment_slope_with_log_volume": 0.02, "hydrostatic_bulk_modulus_GPa": 43.0}, "ground_state": {"method": "r²SCAN+U", "program": "dft", "energy_above_hull_meV_per_atom": 24, "band_gap_eV": 1.35, "magnetic_order": "ferromagnetic", "kind_of_order_is_decided_in_this_method": false}, "notes_on_the_results": {"notes": ["With 2% less and more volume (steps of 0.02 in ln V), and the shape and atoms relaxed, in the same magnetic order, the pressure changes by +0.90 and −0.82 GPa, which is a bulk modulus of 43.0 GPa. Each 1% of volume changes a by 0.44%, b by 0.50% and c by 0.48%, and the angles too.", "The r²SCAN+U gap changes by −6 meV when squeezed and by +7 meV when stretched, so dE/d ln V is 0.33 eV and dE/dP is −7.8 meV per GPa.", "The gap stays direct, so the least direct gap has nearly the same slope.", "The integral of the spin density's size, which is 0.10 μB per atom, changes by −0.04% when squeezed and by +0.04% when stretched, so d ln m/d ln V is 0.02. The net moment doesn't change.", "A small strain leads to a lower energy, so the structure may be unstable, and these results are for it with its symmetry kept.", "A slope of under 1 eV in the volume is within the method's error, so even its sign is unsure.", "The remaining notes are on the crystal's structure and ground state.", "The magnetic order is undecided, since the lowest states are too close to rank with confidence.", "The gap depends on the order: in r²SCAN+U and on the same k-points, another state, with opposed spins and no net moment, has a gap that is 0.16 eV wider."]}, "run_times": {"this_property": ["r²SCAN+U relaxation in a fixed cell, 9 runs (11 atoms, 216 k-points, spin-polarised): from 20 s to 54 s (both of those: 4 steps) on 16 vCPUs, summing to 4.0 min.", "r²SCAN+U single point with band energies, 3 runs (11 atoms, 216 k-points, spin-polarised): from 18 s (bands at 71 k-points) to 30 s (bands at 70 k-points) on 16 vCPUs, summing to 67 s.", "Together these used 82 vCPU-minutes."]}}